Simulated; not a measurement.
{"formula": "Sr4V2O9", "space_group": "P-3c1", "property": "band gap under pressure", "method": {"name": "r²SCAN, from cells of slightly less and more volume with the shape and atoms relaxed, at 0 K", "program": "dft", "known_error": "In our tests of r²SCAN on nine mostly stiff crystals without moments, the gap's dE/d ln V was on average 1.0 eV from the measured one and its dE/dP 7 meV per GPa, though a soft crystal's error per GPa can be many times that."}, "notes": ["The remaining notes are on the crystal's structure and ground state.", "In our tests on thirteen oxides of pentavalent V, the gap in r²SCAN was from 13% narrower than the measured one to 30% wider, and more often wider."], "caution": "Some of these results are doubtful; see the notes after them.", "structure": {"cell": {"a": 5.773, "c": 14.731}, "sites": [["Sr", "4d", "1/3", "2/3", 0.035], ["Sr", "4d", "1/3", "2/3", 0.2995], ["V", "4c", 0, 0, 0.1499], ["O", "6f", 0.243, 0, 0.25], ["O", "12g", 0.0472, 0.2957, 0.9062]], "relaxed_in": "r²SCAN", "starting_structure": "a guess, made by putting other elements into a known structure and scaling its cell"}, "values": {"gap_slope_with_pressure_meV_per_GPa": 28.1, "gap_slope_with_log_volume_eV": -2.76, "least_direct_gap_slope_with_log_volume_eV": -2.28, "hydrostatic_bulk_modulus_GPa": 98.2}, "ground_state": {"method": "r²SCAN", "program": "dft", "energy_above_hull_meV_per_atom": 233, "band_gap_eV": 2.25, "magnetic_order": "none"}, "notes_on_the_results": {"notes": ["With 2% less and more volume (steps of 0.02 in ln V), and the shape and atoms relaxed, the pressure changes by +2.06 and −1.87 GPa, which is a bulk modulus of 98.2 GPa. Each 1% of volume changes a by 0.24% and c by 0.53%.", "The r²SCAN gap changes by +57 meV when squeezed and by −53 meV when stretched, so dE/d ln V is −2.76 eV and dE/dP is 28.1 meV per GPa.", "The least direct gap changes by +47 meV when squeezed and by −44 meV when stretched, so its dE/d ln V is −2.28 eV and its dE/dP is 23.2 meV per GPa.", "A small strain leads to a lower energy, so the structure may be unstable, and these results are for it with its symmetry kept."]}, "run_times": {"this_property": ["r²SCAN relaxation in a fixed cell, 5 runs (30 atoms, 144 k-points): from 14 s (1 step) to 33 s (6 steps) on 16 vCPUs (AMD EPYC), summing to 2.1 min.", "r²SCAN single point with band energies, 3 runs (30 atoms, 36 k-points, bands at 20 k-points): 10 s each on 16 vCPUs (AMD EPYC), summing to 30 s.", "Together these used 41 vCPU-minutes."]}}